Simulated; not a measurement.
{"property": "core-level binding energies and their shifts (XPS)", "surface": "Mo(110), with half a layer of O in threefold hollows (2×1)", "species": "SiMe2(NMe2)2 (bis(dimethylamino)dimethylsilane), adsorbed whole. 2 of its N are each bonded to 1 Mo of the surface; its Si is bonded to 1 O of the surface.", "structure_from": "r²SCAN+rVV10 in our DFT code relaxed it, after a search with a learned potential. It's the lowest structure found in which the adsorbate stays whole, and its reactions, which may lead lower, weren't searched for. In that functional it lies at -1.19 eV from the clean slab and the free adsorbate.", "series": ["Core levels after adsorption of SiMe2(NMe2)2 on metals with adsorbed O, changing the metal, with its usual cover of O", "Core levels after adsorption of SiMe2(NMe2)2 on the metals, nitrides and oxides that meet in selective deposition, changing the surface"], "slab": "The slab was cut from the bulk crystal, with 4 atomic layers. The lowest 2 are held at the bulk's places. Here its cell has 64 Mo, 8 O, Si, 6 C, 18 H and 2 N in all, on 1.12 nm², which makes 0.89 of the added species per nm². The pattern of O is borrowed from W(110).", "definition": "A binding energy is the energy that takes one electron out of that atom's core shell, with the other electrons relaxed and the nuclei held, as in the main line of an X-ray photoelectron spectrum (XPS). It counts from the Fermi level. For a shift from a gas, the clean face's work function is added. A shift is this line less the other, so that a positive one is a higher binding energy. Its initial-state part is the change in the depth of the shell's Kohn–Sham level without a hole, and its final-state part is the rest, which is negative where the hole is better screened. Satellites, multiplets and vibrations are left out.", "method": "Plane-wave PAW DFT in VASP 6.6.1, in r²SCAN, RPBE and PBEsol, all on that one structure, with a cutoff of 450 eV, real-space projectors, Gaussian smearing of 0.15 eV, a Γ-centred 3×3 mesh, and the Coulomb kernel cut off across the vacuum. The PAW files are Mo_sv, O, Si_GW, C, H and N_GW. Each energy is the difference of two self-consistent total energies, with and without the hole (ΔSCF). The hole is spherical and has no spin, and the rest of the core is frozen. The runs have no spin. The electron goes to the Fermi level. Our own classical correction, for a charge and its mirror image with the calculated dipole, takes out the repulsion of the hole's periodic images. Charges are Bader's, from critic2, and count the hole's own. They're only a rough guide to a shift, since a hole makes its atom's basin swell, and the border between two atoms of one element moves easily. So a species' gain of Bader electrons overstates what the hole draws from the slab, most of all where its atom is bonded to the surface. A bond here is a distance within about 0.4 Å of the sum of two covalent radii.", "scale": "The calculation gives only differences, so each functional is made to match one measured line of each element, which no shift depends on: Si 2p3/2 at 107.1 eV in SiH4 gas (our estimate from the 107.3 eV that Ozaki et al., 2016 give for Si 2p, which we take for the doublet's centre); N 1s at 405.52 eV in NH3 gas (as given by Jana and Herbert, 2023); C 1s at 290.84 eV in CH4 gas (as given by Wang and Chong, 2025); Mo 3d5/2 at 227.9 eV from the Fermi level in molybdenum (as given by the X-Ray Data Booklet); O 1s at 539.9 eV in H2O gas (as given by Ozaki et al., 2016).", "known_errors": "Our lab check was on faces of metals, clean and with atoms or small molecules. r²SCAN missed 19 measured shifts of the substrate's own top atoms by 0.07 eV on average, or 20% of their mean size (RPBE by 0.06 eV and PBEsol by 0.06 eV), and by 0.1 at most, and had the right sign in 15 of the 15 of 0.2 eV or more. It missed 34 binding energies by 0.20 eV on average, or 0.05% (RPBE by 0.26 eV and PBEsol by 0.27 eV), and by 0.7 at most. In a change of those from one species or surface to another it missed by 0.29 eV, or 23% of the changes' mean size. That met our own marks. It had no case like this one, with such a species on this sort of substrate, so these values' errors may be larger. On the molecules by which we chose the PAW files, r²SCAN's shifts differed on average from those of all-electron PySCF, whose whole core relaxes, by 0.18 eV for Si (7%; 6 molecules; 0.11 eV in the final-state part alone), 0.04 eV for N (1%; 8 molecules; 0.02 eV in the final-state part alone), 0.05 eV for C (1%; 10 molecules; 0.03 eV in the final-state part alone), 0.17 eV for Mo (3%; 4 molecules; 0.04 eV in the final-state part alone) and 0.03 eV for O (2%; 8 molecules; 0.05 eV in the final-state part alone). In tests on Al, Cu or Ru, a line moved by 0.02 eV on average and 0.07 at most with the holes twice as far apart, at the same coverage (6 holes, in PBEsol); by 0.01 eV on average and 0.02 at most with a finer k-mesh (6 holes, in PBEsol); by 0.04 eV on average and 0.14 at most with a cutoff of 600 eV and exact projectors (6 holes, in r²SCAN). At the top of a tall species the holes' distance moved one by 0.11 eV. No thicker slab of a metal was tested. No shift of a surface species from a free molecule was checked against measurements, and such a one also has the error of the face's vacuum level. The lines are for this coverage, and include the field of the species in the other cells. In three PBEsol tests outside metals, a quarter of the coverage moved a line by 0.14 to 0.37 eV, or 14 to 27% of the species' change to the vacuum level. A line also depends on its structure: bonds 0.02 Å shorter moved one molecule's Hf 4f by 0.22 eV.", "substrate": {"about": "Its own lines are of a hole in a supercell of 64 atoms of the bulk crystal, at the slab's calculated lattice. The scales' crystals have lattices of their own, so even a pure metal's line can differ a little from the one that sets its scale.", "binding_energy_eV": {"Mo 3d5/2": {"r²SCAN": 227.9, "RPBE": 227.9, "PBEsol": 227.9}}, "clean_face's_work_function_eV": {"r²SCAN": 5.09, "RPBE": 4.9, "PBEsol": 5.16}, "work_function_with_the_species_in_r²SCAN_eV": 3.94}, "lines": [{"line": "Si 2p3/2", "atom": "Si1", "which_is": "Si in SiMe2(NMe2)2, bonded to 2 C and 2 N, and to O of the surface", "atoms_like_it_with_itself": 1, "bond_lengths_ang": {"C": [1.88, 1.91], "N": [1.92, 1.93], "surface O": [1.91]}, "height_over_the_clean_face's_outermost_heavy_atom_ang": 1.9, "binding_energy_eV": {"r²SCAN": 101.32, "RPBE": 101.29, "PBEsol": 101.22}, "shifts": [{"from": "free SiMe2(NMe2)2's Si bonded to 2 N and 2 C", "eV": {"r²SCAN": 0.48, "RPBE": 0.34, "PBEsol": 0.47}, "initial-state_part_in_r²SCAN_eV": 2.47, "final-state_part_in_r²SCAN_eV": -1.99}], "in_r²SCAN": {"bader_charge_without_and_with_the_hole_e": [2.9, 2.22], "species'_gain_of_bader_electrons_with_the_hole": 0.54, "correction_for_the_hole's_images_already_included_eV": -0.08}}, {"line": "N 1s", "atom": "N2", "which_is": "N in SiMe2(NMe2)2, bonded to 2 C and Si, and to Mo of the surface", "atoms_like_it_with_itself": 2, "bond_lengths_ang": {"C": [1.48, 1.48], "Si": [1.92], "surface Mo": [2.4]}, "height_over_the_clean_face's_outermost_heavy_atom_ang": 1.4, "binding_energy_eV": {"r²SCAN": 398.61, "RPBE": 398.66, "PBEsol": 398.78}, "shifts": [{"from": "free SiMe2(NMe2)2's N bonded to 2 C and Si", "eV": {"r²SCAN": 0.05, "RPBE": -0.04, "PBEsol": 0.12}, "initial-state_part_in_r²SCAN_eV": 2.61, "final-state_part_in_r²SCAN_eV": -2.56}], "in_r²SCAN": {"bader_charge_without_and_with_the_hole_e": [-1.37, -1.27], "species'_gain_of_bader_electrons_with_the_hole": 0.43, "range_of_the_like_atoms'_initial-state_shifts_from_this_one_eV": [0.0, 0.08], "correction_for_the_hole's_images_already_included_eV": -0.05}}, {"line": "C 1s", "atom": "C3", "which_is": "C in SiMe2(NMe2)2, bonded to 3 H and N", "atoms_like_it_with_itself": 4, "bond_lengths_ang": {"H": [1.09, 1.09, 1.09], "N": [1.48]}, "height_over_the_clean_face's_outermost_heavy_atom_ang": 1.8, "binding_energy_eV": {"r²SCAN": 285.33, "RPBE": 285.32, "PBEsol": 285.26}, "shifts": [{"from": "free SiMe2(NMe2)2's C bonded to 3 H and N", "eV": {"r²SCAN": -0.62, "RPBE": -0.74, "PBEsol": -0.6}, "initial-state_part_in_r²SCAN_eV": 1.51, "final-state_part_in_r²SCAN_eV": -2.13}], "in_r²SCAN": {"bader_charge_without_and_with_the_hole_e": [0.29, -0.8], "species'_gain_of_bader_electrons_with_the_hole": 0.36, "range_of_the_like_atoms'_initial-state_shifts_from_this_one_eV": [-0.06, 0.17], "correction_for_the_hole's_images_already_included_eV": -0.06}}, {"line": "C 1s", "atom": "C4", "which_is": "C in SiMe2(NMe2)2, bonded to 3 H and Si", "atoms_like_it_with_itself": 2, "bond_lengths_ang": {"H": [1.09, 1.09, 1.09], "Si": [1.88]}, "height_over_the_clean_face's_outermost_heavy_atom_ang": 2.8, "doubt": "With a hole in every cell the work function is under 2 eV, so the species probably draws too many electrons. In one such test, putting the holes twice as far apart cut those by 30%, and the line by 0.11 eV.", "binding_energy_eV": {"r²SCAN": 283.98, "RPBE": 284.05, "PBEsol": 284.01}, "shifts": [{"from": "free SiMe2(NMe2)2's C bonded to 3 H and Si", "eV": {"r²SCAN": -0.51, "RPBE": -0.6, "PBEsol": -0.47}, "initial-state_part_in_r²SCAN_eV": 1.04, "final-state_part_in_r²SCAN_eV": -1.55}], "in_r²SCAN": {"bader_charge_without_and_with_the_hole_e": [-0.73, -1.37], "species'_gain_of_bader_electrons_with_the_hole": 0.35, "range_of_the_like_atoms'_initial-state_shifts_from_this_one_eV": [0.0, 0.08], "correction_for_the_hole's_images_already_included_eV": -0.16}}, {"line": "Mo 3d5/2", "atom": "Mo5", "which_is": "surface Mo bonded to O and 10 Mo, and to N of the species", "atoms_like_it_with_itself": 1, "bond_lengths_ang": {"O": [2.13], "Mo": "2.55 to 3.29", "species N": [2.35]}, "height_over_the_clean_face's_outermost_heavy_atom_ang": -1.0, "binding_energy_eV": {"r²SCAN": 228.11, "RPBE": 228.05, "PBEsol": 228.06}, "shifts": [{"from": "the substrate's own line", "eV": {"r²SCAN": 0.21, "RPBE": 0.16, "PBEsol": 0.16}, "initial-state_part_in_r²SCAN_eV": 0.38, "final-state_part_in_r²SCAN_eV": -0.17}], "in_r²SCAN": {"bader_charge_without_and_with_the_hole_e": [0.52, 0.08], "correction_for_the_hole's_images_already_included_eV": 0.0}}, {"line": "O 1s", "atom": "O6", "which_is": "surface O bonded to 3 Mo, and to Si of the species", "atoms_like_it_with_itself": 1, "bond_lengths_ang": {"Mo": [2.07, 2.08, 2.13], "species Si": [1.91]}, "height_over_the_clean_face's_outermost_heavy_atom_ang": 0.1, "binding_energy_eV": {"r²SCAN": 530.87, "RPBE": 530.9, "PBEsol": 531.12}, "in_r²SCAN": {"bader_charge_without_and_with_the_hole_e": [-1.28, -0.86], "correction_for_the_hole's_images_already_included_eV": 0.0}}, {"line": "Mo 3d5/2", "atom": "Mo7", "which_is": "surface Mo bonded to 2 O and 10 Mo, and to N of the species", "atoms_like_it_with_itself": 1, "bond_lengths_ang": {"O": [2.08, 2.1], "Mo": "2.55 to 3.27", "species N": [2.4]}, "height_over_the_clean_face's_outermost_heavy_atom_ang": -1.0, "binding_energy_eV": {"r²SCAN": 228.37, "RPBE": 228.32, "PBEsol": 228.32}, "shifts": [{"from": "the substrate's own line", "eV": {"r²SCAN": 0.47, "RPBE": 0.42, "PBEsol": 0.42}, "initial-state_part_in_r²SCAN_eV": 0.54, "final-state_part_in_r²SCAN_eV": -0.07}], "in_r²SCAN": {"bader_charge_without_and_with_the_hole_e": [0.72, 0.26], "correction_for_the_hole's_images_already_included_eV": 0.0}}], "agreement_of_the_functionals": {"shifts_whose_sign_they_agree_on": 5, "shifts_whose_sign_they_disagree_on": 0, "other_shifts_within_0.1_eV_of_zero_in_one_or_more": 1, "their_mean_span": "0.11 eV, or 29% of the shifts' mean size"}, "clean_face's_top_atoms'_binding_energies_in_r²SCAN_eV": ["O bonded to 3 Mo, 0.0 Å deep: 530.12", "Mo bonded to 2 O and 10 Mo, 1.1 Å deep: 228.29", "Mo bonded to O and 10 Mo, 1.2 Å deep: 228.05", "Mo bonded to 14 Mo, 3.4 Å deep: 228.01"], "structure": {"about": "In Å, with z along the outward normal. The atoms with lines are numbered, and the rest of the species and the slab's nearest atoms follow.", "cell_ang": [[10.891, 0.0, 0.0], [-3.63, 10.268, 0.0], [0.0, 0.0, 22.0]], "atoms": ["Si1 0.00 0.00 0.00", "N2 1.83 -0.10 -0.55", "C3 -1.94 -2.14 -0.12", "C4 -0.32 1.65 0.85", "Mo5 -1.65 -0.36 -2.89", "O6 -0.14 0.67 -1.78", "Mo7 1.32 -0.31 -2.89", "H -1.16 1.56 1.54", "H 0.54 1.92 1.47", "H -0.53 2.48 0.17", "C 0.19 -1.09 1.55", "H 0.99 -0.67 2.17", "H 0.42 -2.14 1.39", "H -0.72 -1.03 2.15", "C 2.51 1.16 -0.17", "C 2.65 -1.19 0.00", "H 3.54 1.16 -0.52", "H 1.99 2.03 -0.57", "H 2.54 1.26 0.93", "H 3.66 -1.16 -0.44", "H 2.20 -2.16 -0.19", "H 2.78 -1.07 1.09", "C -2.77 0.06 0.02", "N -1.68 -0.76 -0.57", "H -2.73 0.01 1.11", "H -3.74 -0.33 -0.29", "H -2.69 1.10 -0.29", "H -1.14 -2.82 -0.44", "H -2.90 -2.49 -0.51", "H -2.00 -2.19 0.97", "Mo 0.33 2.23 -3.06", "O 0.65 -2.04 -1.91", "O -1.09 3.16 -1.93", "O 5.28 0.57 -1.92", "O 6.14 -2.01 -1.91", "Mo 3.86 -0.26 -3.12", "Mo -4.20 -0.39 -3.04", "O -6.50 3.15 -1.92", "Mo -3.32 -2.95 -3.06", "Mo -0.72 -2.85 -3.15", "O -3.82 -4.58 -1.92", "Mo 2.12 -2.92 -3.04", "Mo 2.94 2.35 -3.11", "Mo -2.42 -1.60 -5.29", "Mo 2.11 0.96 -5.28", "Mo -2.52 2.30 -3.13", "Mo 0.29 -1.60 -5.24", "Mo -0.57 0.95 -5.21", "O 1.62 -4.55 -1.91", "Mo -3.30 0.95 -5.28", "Mo 3.00 -1.60 -5.29", "Mo 4.73 -2.83 -3.11", "Mo -5.10 2.19 -3.04"]}, "run_times": ["the ground state of a slab in VASP, in PBEsol and then RPBE and then r²SCAN (99 atoms): 3,211 s on 16 vCPUs (AMD EPYC).", "a core hole of a slab in VASP, in PBEsol and then RPBE and then r²SCAN, 7 runs (99 atoms): 2,807 to 4,919 s each on 16 vCPUs (AMD EPYC)."]}